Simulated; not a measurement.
{"formula": "KTaO3", "space_group": "Pm-3m", "property": "an insulator's quasiparticle gap, as photoemission measures it", "method": {"name": "G₀W₀, starting from the crystal as relaxed in r²SCAN", "program": "dft", "settings": {"start": "HSE06"}, "as_run": ["G₀W₀ from HSE06, by the DFT code, on the structure that r²SCAN relaxed in the DFT code, with the screening's full dependence on frequency and without spin–orbit coupling or phonons."], "by_quantity": ["band gap, least direct gap: G₀W₀ from HSE06"], "in_general": "One step of many-body perturbation theory corrects a starting functional's band edges for screened exchange and correlation. Excitons, phonons and spin–orbit coupling, which usually lower absorption edges, are left out. Started from r²SCAN it averaged 0.1 eV above 24 simple solids' measured gaps, and started from HSE06 0.3, scattering by 0.2. From r²SCAN, shallow filled d levels left gaps too narrow, by 1.4 eV in CuCl and 0.5 in ZnO, probably partly because our basis is incomplete. The DFT code calculates the quasiparticle levels. Our own scripts extrapolate them in plane waves and k-points, interpolate the corrections onto the crystal's denser bands, and for heavy atoms may estimate spin–orbit coupling from its effect in r²SCAN."}, "notes": ["G₀W₀ from HSE06, by the DFT code, on the structure that r²SCAN relaxed in the DFT code, with the screening's full dependence on frequency and without spin–orbit coupling or phonons."], "values": {"band_gap_by_G₀W₀_from_HSE06_in_eV": 4.26, "least_direct_gap_by_G₀W₀_from_HSE06_in_eV": 4.98, "excess_of_the_least_direct_gap_over_the_band_gap_by_G₀W₀_from_HSE06_in_eV": 0.72}, "structure": {"cell": {"a": 3.99}, "sites": [["K", "1a", 0, 0, 0], ["Ta", "1b", 0.5, 0.5, 0.5], ["O", "3c", 0, 0.5, 0.5]], "relaxed_in": "r²SCAN", "starting_structure": "a measured one from the Crystallography Open Database"}, "notes_on_the_results": {"notes": ["Band gap by G₀W₀: 4.26 eV, indirect, from R to Γ. The least direct gap is 4.98 eV, at Γ.", "In HSE06, G₀W₀'s two edge states lie 3.58 eV apart. With bare exact exchange in place of HSE06's exchange and correlation they would lie 12.4 eV apart, so screening takes back 8.2 eV. The quasiparticles' weights Z are 0.77 at the top and 0.83 at the bottom.", "Convergence: 128 k-points, with the screening and the empty bands cut off at 100 eV, give an unconverged 3.82 eV. Extrapolating the mesh, from 32 and 128 points, changes that by +0.01 eV. Extrapolating the basis, by runs with harder PAW files and cutoffs of up to 400 eV on a coarser mesh, from r²SCAN, and by a remainder that is fitted to higher cutoffs in small cells, changes it by +0.42 eV. The numerical error is about ±0.07 eV, mostly from the basis.", "Spin–orbit coupling narrows r²SCAN's gap by 0.15 eV."], "on_the_method": {"caveats": ["The numerical error is about ±0.07 eV, mostly from the basis."], "uncertainty_of_the_calculation": {"band gap": "0.07 eV"}}}, "run_times": {"this_calculation": ["G₀W₀@HSE06 quasiparticle energies with their ground state, 2 runs (5 atoms, 164 bands, 100 eV screening cutoff): 72 s (32 k-points) and 5.8 min (128 k-points) on 4 vCPUs (Intel Xeon).", "G₀W₀@r²SCAN quasiparticle energies with their ground state, 4 runs (5 atoms, 2×2×2 k-mesh): from 3 s (164 bands, 100 eV screening cutoff) to 3.4 min (1,181 bands, 400 eV screening cutoff) on 4 vCPUs (AMD EPYC), summing to 4.4 min.", "r²SCAN single point with band energies (5 atoms, 128 k-points, bands at 8 k-points): 1 s on 4 vCPUs (AMD EPYC).", "r²SCAN+SOC single point with band energies (5 atoms, 128 k-points, with a search for the band edges over many further k-points): 38 s on 4 vCPUs (Intel Xeon).", "Together these used 48 vCPU-minutes."]}}